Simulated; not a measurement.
{"material": "amorphous Lu₀.₈Hf₀.₂O₁.₆ on GaN", "family": "amorphous insulators on GaN and silicon carbide", "design": {"channel": "GaN", "host": "Lu", "guest": "Hf", "share": 0.2, "nitrogen": 0}, "what": "one periodic stack of amorphous Lu₀.₈Hf₀.₂O₁.₆ and GaN(0001), with two interfaces", "formula": "Ga120Hf8Lu32H18N120O73", "method": "Quenched from the melt with the learned potential PET-MAD, and partly relaxed in r²SCAN with the channel's inner planes held. The barriers use this stack's line-up, HSE06 edges for the channel, and dielectric-dependent PBE0 edges for the vibrating glass. The channel is two mirrored halves, whose backs are capped with hydrogen and face each other across a gap.", "check_against_measurements": {"summary": "Barriers for holes were compared with 18 photoemission values from three groups, mostly of simple oxides on GaN. A change of insulator within one group's values was 0.63 eV off, against 1.03 eV for predicting no change, but among the metal oxides alone it was hardly better than predicting no change. Barriers for electrons failed the same check (1.6 eV off, no better than no change), and oxynitrides, the interface's own dipole and the other properties are unchecked.", "properties": {"barrier for holes": {"bar": "missed, with an error in a change of 0.63 eV, where 0.5 was allowed and predicting no change gives 1.03", "least_change_taken_as_resolved": "0.65 eV"}}, "failed": {"barrier for electrons": "an error in a change of 1.63 eV, against a bar of 0.50 and 1.60 for predicting no change"}}, "caveats": ["The hybrid's gaps of these glasses can miss those of real films by about 2 eV either way. Silica's is 9.9 eV against a measured 8.9 (Afanas'ev and Stesmans, 2000), and MgO's barriers on GaN are 2.3 eV for holes and 0.1 for electrons, against a measured 1.2 and 2.8 (Supardan and colleagues, 2019)."], "caution": "Some of these results are doubtful; see the notes after them.", "quench_ps": 13.8, "barriers_ev": {"electrons": 1.147, "holes": 1.513}, "r2scan_gap_at_one_k_point_ev": 2.257, "largest_force_left_ev_angstrom": 0.074, "structure_from_learned_potential": {"lattice_angstrom": [[9.567, 5.524, 0.0], [-9.567, 5.524, 0.0], [0.0, 0.0, 45.147]], "sites_fractional": [["Ga", 0.0031, 0.5041, 0.6193], ["Ga", 0.1726, 0.8394, 0.6206], ["Ga", 0.0027, 0.0016, 0.6194], ["Ga", 0.1721, 0.3374, 0.6232], ["Ga", 0.3332, 0.671, 0.6251], ["Ga", 0.3419, 0.178, 0.6261], ["Ga", 0.5096, 0.5079, 0.6223], ["Ga", 0.6664, 0.8377, 0.6196], ["Ga", 0.5035, 0.0066, 0.6221], ["Ga", 0.6727, 0.3382, 0.6194], ["Ga", 0.8391, 0.6737, 0.6203], ["Ga", 0.839, 0.1698, 0.622], ["N", 0.1712, 0.6714, 0.607], ["N", 0.3392, 0.0113, 0.6085], ["N", 0.1739, 0.1726, 0.6088], ["N", 0.338, 0.5058, 0.6095], ["N", 0.4963, 0.8361, 0.6078], ["N", 0.5041, 0.3389, 0.6077], ["N", 0.6725, 0.6729, 0.6067], ["N", 0.8357, 0.0028, 0.6064], ["N", 0.6719, 0.1688, 0.6073], ["N", 0.8374, 0.507, 0.6062], ["N", 0.005, 0.8361, 0.6062], ["N", 0.0057, 0.3357, 0.6076], ["Ga", 0.1682, 0.6677, 0.564], ["Ga", 0.3346, 0.0026, 0.5648], ["Ga", 0.169, 0.1684, 0.5648], ["Ga", 0.334, 0.5013, 0.5652], ["Ga", 0.4983, 0.8331, 0.5644], ["Ga", 0.4994, 0.3333, 0.5644], ["Ga", 0.6672, 0.667, 0.5637], ["Ga", 0.8336, 0.0005, 0.5636], ["Ga", 0.6673, 0.1662, 0.564], ["Ga", 0.8338, 0.5011, 0.5633], ["Ga", 0.0005, 0.8332, 0.5634], ["Ga", 0.0009, 0.3329, 0.5641], ["N", 0.0, 0.5, 0.5498], ["N", 0.1667, 0.8333, 0.5498], ["N", 0.0, 0.0, 0.5498], ["N", 0.1667, 0.3333, 0.5498], ["N", 0.3333, 0.6667, 0.5498], ["N", 0.3333, 0.1667, 0.5498], ["N", 0.5, 0.5, 0.5498], ["N", 0.6667, 0.8333, 0.5498], ["N", 0.5, 0.0, 0.5498], ["N", 0.6667, 0.3333, 0.5498], ["N", 0.8333, 0.6667, 0.5498], ["N", 0.8333, 0.1667, 0.5498], ["Ga", 0.0, 0.5, 0.5064], ["Ga", 0.1667, 0.8333, 0.5064], ["Ga", 0.0, 0.0, 0.5064], ["Ga", 0.1667, 0.3333, 0.5064], ["Ga", 0.3333, 0.6667, 0.5064], ["Ga", 0.3333, 0.1667, 0.5064], ["Ga", 0.5, 0.5, 0.5064], ["Ga", 0.6667, 0.8333, 0.5064], ["Ga", 0.5, 0.0, 0.5064], ["Ga", 0.6667, 0.3333, 0.5064], ["Ga", 0.8333, 0.6667, 0.5064], ["Ga", 0.8333, 0.1667, 0.5064], ["N", 0.1667, 0.6667, 0.4922], ["N", 0.3333, 1.0, 0.4922], ["N", 0.1667, 0.1667, 0.4922], ["N", 0.3333, 0.5, 0.4922], ["N", 0.5, 0.8333, 0.4922], ["N", 0.5, 0.3333, 0.4922], ["N", 0.6667, 0.6667, 0.4922], ["N", 0.8333, 1.0, 0.4922], ["N", 0.6667, 0.1667, 0.4922], ["N", 0.8333, 0.5, 0.4922], ["N", 0.0, 0.8333, 0.4922], ["N", 1.0, 0.3333, 0.4922], ["Ga", 0.1667, 0.6667, 0.4489], ["Ga", 0.3333, 1.0, 0.4489], ["Ga", 0.1667, 0.1667, 0.4489], ["Ga", 0.3333, 0.5, 0.4489], ["Ga", 0.5, 0.8333, 0.4489], ["Ga", 0.5, 0.3333, 0.4489], ["Ga", 0.6667, 0.6667, 0.4489], ["Ga", 0.8333, 1.0, 0.4489], ["Ga", 0.6667, 0.1667, 0.4489], ["Ga", 0.8333, 0.5, 0.4489], ["Ga", 0.0, 0.8333, 0.4489], ["Ga", 1.0, 0.3333, 0.4489], ["N", 0.0, 0.5, 0.4347], ["N", 0.1667, 0.8333, 0.4347], ["N", 0.0, 0.0, 0.4347], ["N", 0.1667, 0.3333, 0.4347], ["N", 0.3333, 0.6667, 0.4347], ["N", 0.3333, 0.1667, 0.4347], ["N", 0.5, 0.5, 0.4347], ["N", 0.6667, 0.8333, 0.4347], ["N", 0.5, 0.0, 0.4347], ["N", 0.6667, 0.3333, 0.4347], ["N", 0.8333, 0.6667, 0.4347], ["N", 0.8333, 0.1667, 0.4347], ["Ga", 0.0, 0.5, 0.3914], ["Ga", 0.1667, 0.8333, 0.3914], ["Ga", 0.0, 0.0, 0.3914], ["Ga", 0.1667, 0.3333, 0.3914], ["Ga", 0.3333, 0.6667, 0.3914], ["Ga", 0.3333, 0.1667, 0.3914], ["Ga", 0.5, 0.5, 0.3914], ["Ga", 0.6667, 0.8333, 0.3914], ["Ga", 0.5, 0.0, 0.3914], ["Ga", 0.6667, 0.3333, 0.3914], ["Ga", 0.8333, 0.6667, 0.3914], ["Ga", 0.8333, 0.1667, 0.3914], ["N", 0.1667, 0.6667, 0.3772], ["N", 0.3333, 1.0, 0.3772], ["N", 0.1667, 0.1667, 0.3772], ["N", 0.3333, 0.5, 0.3772], ["N", 0.5, 0.8333, 0.3772], ["N", 0.5, 0.3333, 0.3772], ["N", 0.6667, 0.6667, 0.3772], ["N", 0.8333, 1.0, 0.3772], ["N", 0.6667, 0.1667, 0.3772], ["N", 0.8333, 0.5, 0.3772], ["N", 0.0, 0.8333, 0.3772], ["N", 1.0, 0.3333, 0.3772], ["H", 0.3333, 1.0, 0.3546], ["H", 0.1667, 0.1667, 0.3546], ["H", 0.3333, 0.5, 0.3546], ["H", 0.5, 0.8333, 0.3546], ["H", 0.6667, 0.6667, 0.3546], ["H", 0.6667, 0.1667, 0.3546], ["H", 0.8333, 0.5, 0.3546], ["H", 0.0, 0.8333, 0.3546], ["H", 1.0, 0.3333, 0.3546], ["Ga", 0.99, 0.4943, 0.9989], ["Ga", 0.1565, 0.8275, 0.9998], ["Ga", 0.9939, 0.9968, 0.9996], ["Ga", 0.1605, 0.3299, 0.9988], ["Ga", 0.3245, 0.6606, 0.9974], ["Ga", 0.3269, 0.1624, 0.0033], ["Ga", 0.4894, 0.4931, 0.0025], ["Ga", 0.6589, 0.8269, 0.001], ["Ga", 0.491, 0.9956, 0.9992], ["Ga", 0.6586, 0.3308, 0.9982], ["Ga", 0.8222, 0.6613, 0.0019], ["Ga", 0.827, 0.1614, 0.0026], ["N", 0.1588, 0.662, 0.0129], ["N", 0.3241, 0.992, 0.0147], ["N", 0.1586, 0.1635, 0.0145], ["N", 0.3245, 0.4974, 0.0144], ["N", 0.4921, 0.8286, 0.0129], ["N", 0.4947, 0.3294, 0.0153], ["N", 0.6568, 0.6617, 0.0153], ["N", 0.8256, 0.9929, 0.0151], ["N", 0.6576, 0.162, 0.0138], ["N", 0.8264, 0.496, 0.0143], ["N", 0.9922, 0.8291, 0.0141], ["N", 0.9947, 0.3311, 0.0139], ["Ga", 0.1661, 0.666, 0.0567], ["Ga", 0.3324, 0.9984, 0.0577], ["Ga", 0.1652, 0.1667, 0.0576], ["Ga", 0.3317, 0.4999, 0.0574], ["Ga", 0.4986, 0.8325, 0.0568], ["Ga", 0.5004, 0.3332, 0.058], ["Ga", 0.6657, 0.6663, 0.0582], ["Ga", 0.8326, 0.9988, 0.0579], ["Ga", 0.6649, 0.1662, 0.0572], ["Ga", 0.8326, 0.499, 0.0573], ["Ga", 0.9996, 0.8333, 0.0574], ["Ga", 0.0002, 0.3339, 0.0573], ["N", 0.0, 0.5, 0.0717], ["N", 0.1667, 0.8333, 0.0717], ["N", 0.0, 0.0, 0.0717], ["N", 0.1667, 0.3333, 0.0717], ["N", 0.3333, 0.6667, 0.0717], ["N", 0.3333, 0.1667, 0.0717], ["N", 0.5, 0.5, 0.0717], ["N", 0.6667, 0.8333, 0.0717], ["N", 0.5, 0.0, 0.0717], ["N", 0.6667, 0.3333, 0.0717], ["N", 0.8333, 0.6667, 0.0717], ["N", 0.8333, 0.1667, 0.0717], ["Ga", 0.0, 0.5, 0.1151], ["Ga", 0.1667, 0.8333, 0.1151], ["Ga", 0.0, 0.0, 0.1151], ["Ga", 0.1667, 0.3333, 0.1151], ["Ga", 0.3333, 0.6667, 0.1151], ["Ga", 0.3333, 0.1667, 0.1151], ["Ga", 0.5, 0.5, 0.1151], ["Ga", 0.6667, 0.8333, 0.1151], ["Ga", 0.5, 0.0, 0.1151], ["Ga", 0.6667, 0.3333, 0.1151], ["Ga", 0.8333, 0.6667, 0.1151], ["Ga", 0.8333, 0.1667, 0.1151], ["N", 0.1667, 0.6667, 0.1292], ["N", 0.3333, 1.0, 0.1292], ["N", 0.1667, 0.1667, 0.1292], ["N", 0.3333, 0.5, 0.1292], ["N", 0.5, 0.8333, 0.1292], ["N", 0.5, 0.3333, 0.1292], ["N", 0.6667, 0.6667, 0.1292], ["N", 0.8333, 1.0, 0.1292], ["N", 0.6667, 0.1667, 0.1292], ["N", 0.8333, 0.5, 0.1292], ["N", 0.0, 0.8333, 0.1292], ["N", 1.0, 0.3333, 0.1292], ["Ga", 0.1667, 0.6667, 0.1726], ["Ga", 0.3333, 1.0, 0.1726], ["Ga", 0.1667, 0.1667, 0.1726], ["Ga", 0.3333, 0.5, 0.1726], ["Ga", 0.5, 0.8333, 0.1726], ["Ga", 0.5, 0.3333, 0.1726], ["Ga", 0.6667, 0.6667, 0.1726], ["Ga", 0.8333, 1.0, 0.1726], ["Ga", 0.6667, 0.1667, 0.1726], ["Ga", 0.8333, 0.5, 0.1726], ["Ga", 0.0, 0.8333, 0.1726], ["Ga", 1.0, 0.3333, 0.1726], ["N", 0.0, 0.5, 0.1868], ["N", 0.1667, 0.8333, 0.1868], ["N", 0.0, 0.0, 0.1868], ["N", 0.1667, 0.3333, 0.1868], ["N", 0.3333, 0.6667, 0.1868], ["N", 0.3333, 0.1667, 0.1868], ["N", 0.5, 0.5, 0.1868], ["N", 0.6667, 0.8333, 0.1868], ["N", 0.5, 0.0, 0.1868], ["N", 0.6667, 0.3333, 0.1868], ["N", 0.8333, 0.6667, 0.1868], ["N", 0.8333, 0.1667, 0.1868], ["Ga", 0.0, 0.5, 0.2301], ["Ga", 0.1667, 0.8333, 0.2301], ["Ga", 0.0, 0.0, 0.2301], ["Ga", 0.1667, 0.3333, 0.2301], ["Ga", 0.3333, 0.6667, 0.2301], ["Ga", 0.3333, 0.1667, 0.2301], ["Ga", 0.5, 0.5, 0.2301], ["Ga", 0.6667, 0.8333, 0.2301], ["Ga", 0.5, 0.0, 0.2301], ["Ga", 0.6667, 0.3333, 0.2301], ["Ga", 0.8333, 0.6667, 0.2301], ["Ga", 0.8333, 0.1667, 0.2301], ["N", 0.1667, 0.6667, 0.2443], ["N", 0.3333, 1.0, 0.2443], ["N", 0.1667, 0.1667, 0.2443], ["N", 0.3333, 0.5, 0.2443], ["N", 0.5, 0.8333, 0.2443], ["N", 0.5, 0.3333, 0.2443], ["N", 0.6667, 0.6667, 0.2443], ["N", 0.8333, 1.0, 0.2443], ["N", 0.6667, 0.1667, 0.2443], ["N", 0.8333, 0.5, 0.2443], ["N", 0.0, 0.8333, 0.2443], ["N", 1.0, 0.3333, 0.2443], ["H", 0.3333, 1.0, 0.2669], ["H", 0.1667, 0.1667, 0.2669], ["H", 0.3333, 0.5, 0.2669], ["H", 0.5, 0.8333, 0.2669], ["H", 0.6667, 0.6667, 0.2669], ["H", 0.6667, 0.1667, 0.2669], ["H", 0.8333, 0.5, 0.2669], ["H", 0.0, 0.8333, 0.2669], ["H", 1.0, 0.3333, 0.2669], ["O", 0.1979, 0.7163, 0.7822], ["Lu", 0.5978, 0.2465, 0.8085], ["O", 0.0619, 0.8762, 0.7736], ["O", 0.7517, 0.3971, 0.8373], ["O", 0.6558, 0.8128, 0.958], ["O", 0.3336, 0.8926, 0.9022], ["Lu", 0.2047, 0.7218, 0.8693], ["O", 0.0329, 0.3691, 0.7801], ["O", 0.85, 0.6854, 0.6636], ["O", 0.5043, 0.8555, 0.7839], ["O", 0.2237, 0.357, 0.898], ["O", 0.6909, 0.2835, 0.8898], ["Lu", 0.3247, 0.3045, 0.9341], ["O", 0.5606, 0.5841, 0.7217], ["O", 0.8311, 0.9463, 0.7941], ["Hf", 0.1723, 0.3291, 0.7519], ["Lu", 0.4552, 0.6629, 0.7473], ["O", 0.2882, 0.4483, 0.8393], ["Hf", 0.3888, 0.528, 0.8767], ["Lu", 0.9155, 0.9298, 0.7498], ["O", 0.5091, 0.0191, 0.6644], ["O", 0.7017, 0.1595, 0.7191], ["O", 0.3061, 0.6319, 0.8965], ["Lu", 0.9576, 0.6554, 0.9346], ["O", 0.89, 0.9749, 0.8973], ["Lu", 0.8431, 0.5084, 0.6847], ["O", 0.3058, 0.6679, 0.6664], ["Lu", 0.0302, 0.9258, 0.8181], ["Lu", 0.336, 0.8543, 0.6908], ["O", 0.4957, 0.4517, 0.9042], ["O", 0.6766, 0.9012, 0.8538], ["O", 0.4624, 0.2987, 0.8426], ["O", 0.4948, 0.0532, 0.8395], ["Lu", 0.3175, 0.097, 0.8598], ["O", 0.3767, 0.2211, 0.6673], ["Lu", 0.4555, 0.4557, 0.8098], ["O", 0.1361, 0.8291, 0.9568], ["O", 0.7764, 0.6386, 0.9018], ["Lu", 0.4581, 0.8131, 0.9265], ["O", 0.2924, 0.1218, 0.9056], ["O", 0.0172, 0.2893, 0.722], ["O", 0.8757, 0.7234, 0.7278], ["Lu", 0.0361, 0.857, 0.6884], ["O", 0.8043, 0.9357, 0.7116], ["Hf", 0.3016, 0.9915, 0.9369], ["O", 0.5453, 0.3671, 0.7823], ["Lu", 0.6628, 0.0776, 0.8682], ["O", 0.1712, 0.8302, 0.7219], ["Lu", 0.6377, 0.435, 0.8702], ["Lu", 0.5481, 0.2128, 0.6904], ["Lu", 0.5515, 0.025, 0.7509], ["O", 0.173, 0.3389, 0.9582], ["O", 0.3183, 0.4847, 0.779], ["O", 0.2032, 0.8898, 0.8368], ["Lu", 0.8589, 0.3435, 0.7448], ["O", 0.4551, 0.9757, 0.9581], ["O", 0.0292, 0.5863, 0.8991], ["Hf", 0.8152, 0.9886, 0.9381], ["O", 0.8638, 0.782, 0.8422], ["O", 0.9515, 0.2971, 0.9054], ["Lu", 0.6775, 0.0003, 0.6875], ["O", 0.662, 0.0235, 0.9138], ["O", 0.1284, 0.1, 0.8472], ["O", 0.3213, 0.1497, 0.963], ["O", 0.5379, 0.5311, 0.6627], ["O", 0.0061, 0.9897, 0.6596], ["Lu", 0.6313, 0.8062, 0.811], ["Lu", 0.7577, 0.2531, 0.9324], ["O", 0.3074, 0.2723, 0.7337], ["Lu", 0.6815, 0.5282, 0.7528], ["O", 0.9688, 0.9899, 0.9595], ["O", 0.575, 0.6015, 0.8499], ["O", 0.6907, 0.3953, 0.7192], ["O", 0.8233, 0.1438, 0.962], ["O", 0.7299, 0.1824, 0.7817], ["Hf", 0.3503, 0.8807, 0.8081], ["O", 0.0749, 0.5462, 0.8425], ["Hf", 0.6304, 0.614, 0.9347], ["O", 0.1777, 0.3362, 0.6665], ["Hf", 0.0383, 0.6931, 0.7531], ["O", 0.8509, 0.1524, 0.6626], ["O", 0.1846, 0.8523, 0.6612], ["Lu", 0.0382, 0.1848, 0.8774], ["O", 0.2853, 0.5044, 0.7216], ["Lu", 0.1356, 0.4908, 0.6893], ["O", 0.6961, 0.3441, 0.6594], ["O", 0.9951, 0.498, 0.6596], ["Hf", 0.7535, 0.791, 0.8741], ["Lu", 0.6924, 0.7133, 0.6872], ["O", 0.4152, 0.0548, 0.7209], ["O", 0.0045, 0.539, 0.7199], ["Lu", 0.9089, 0.4041, 0.8665], ["Lu", 0.1369, 0.4742, 0.9287], ["O", 0.5801, 0.7222, 0.9051], ["O", 0.6594, 0.3308, 0.9583], ["O", 0.9787, 0.4933, 0.9574], ["O", 0.3556, 0.7364, 0.8348], ["Lu", 0.9052, 0.1685, 0.8003], ["O", 0.3134, 0.6559, 0.9566], ["O", 0.8669, 0.5263, 0.7697], ["O", 0.8862, 0.2026, 0.8477], ["O", 0.4045, 0.0517, 0.7816], ["Lu", 0.1927, 0.5401, 0.8083], ["Lu", 0.0064, 0.1386, 0.6879], ["O", 0.0807, 0.0273, 0.7183], ["O", 0.6442, 0.8315, 0.6598], ["O", 0.5985, 0.6434, 0.7822], ["O", 0.4801, 0.4828, 0.9615], ["Lu", 0.3786, 0.3987, 0.6923], ["Lu", 0.2567, 0.0588, 0.7455], ["O", 0.4972, 0.848, 0.7208], ["O", 0.0714, 0.1432, 0.7748], ["O", 0.7959, 0.6529, 0.9611]]}, "structure_after_r2scan": {"lattice_angstrom": [[9.567, 5.524, 0.0], [-9.567, 5.524, 0.0], [0.0, 0.0, 45.147]], "sites_fractional": [["Ga", 0.0054, 0.5034, 0.6194], ["Ga", 0.1756, 0.8392, 0.6204], ["Ga", 0.0061, 0.0018, 0.6192], ["Ga", 0.1746, 0.3371, 0.6229], ["Ga", 0.3352, 0.6704, 0.6248], ["Ga", 0.3448, 0.178, 0.6259], ["Ga", 0.5113, 0.5075, 0.6219], ["Ga", 0.6688, 0.8369, 0.6192], ["Ga", 0.5062, 0.0063, 0.622], ["Ga", 0.6751, 0.3382, 0.6195], ["Ga", 0.8416, 0.6731, 0.6201], ["Ga", 0.842, 0.1691, 0.622], ["N", 0.1731, 0.6709, 0.607], ["N", 0.3421, 0.0114, 0.6084], ["N", 0.1769, 0.173, 0.6085], ["N", 0.34, 0.5057, 0.6092], ["N", 0.4987, 0.8359, 0.6077], ["N", 0.5068, 0.339, 0.6075], ["N", 0.675, 0.6724, 0.6065], ["N", 0.8386, 0.0024, 0.6063], ["N", 0.6747, 0.169, 0.6074], ["N", 0.84, 0.5066, 0.6061], ["N", 0.0076, 0.8359, 0.6061], ["N", 0.008, 0.3355, 0.6075], ["Ga", 0.1683, 0.6676, 0.5641], ["Ga", 0.3351, 0.0029, 0.5648], ["Ga", 0.1695, 0.1685, 0.5648], ["Ga", 0.334, 0.5013, 0.5651], ["Ga", 0.4984, 0.8332, 0.5644], ["Ga", 0.4998, 0.3335, 0.5645], ["Ga", 0.6676, 0.6669, 0.5637], ["Ga", 0.8339, 0.0006, 0.5636], ["Ga", 0.6677, 0.1663, 0.5642], ["Ga", 0.8341, 0.5011, 0.5634], ["Ga", 0.0009, 0.8332, 0.5634], ["Ga", 0.0011, 0.3329, 0.5642], ["N", 0.0, 0.5, 0.5498], ["N", 0.1667, 0.8333, 0.5498], ["N", 0.0, 0.0, 0.5498], ["N", 0.1667, 0.3333, 0.5498], ["N", 0.3333, 0.6667, 0.5498], ["N", 0.3333, 0.1667, 0.5498], ["N", 0.5, 0.5, 0.5498], ["N", 0.6667, 0.8333, 0.5498], ["N", 0.5, 0.0, 0.5498], ["N", 0.6667, 0.3333, 0.5498], ["N", 0.8333, 0.6667, 0.5498], ["N", 0.8333, 0.1667, 0.5498], ["Ga", 0.0, 0.5, 0.5064], ["Ga", 0.1667, 0.8333, 0.5064], ["Ga", 0.0, 0.0, 0.5064], ["Ga", 0.1667, 0.3333, 0.5064], ["Ga", 0.3333, 0.6667, 0.5064], ["Ga", 0.3333, 0.1667, 0.5064], ["Ga", 0.5, 0.5, 0.5064], ["Ga", 0.6667, 0.8333, 0.5064], ["Ga", 0.5, 0.0, 0.5064], ["Ga", 0.6667, 0.3333, 0.5064], ["Ga", 0.8333, 0.6667, 0.5064], ["Ga", 0.8333, 0.1667, 0.5064], ["N", 0.1667, 0.6667, 0.4922], ["N", 0.3333, 1.0, 0.4922], ["N", 0.1667, 0.1667, 0.4922], ["N", 0.3333, 0.5, 0.4922], ["N", 0.5, 0.8333, 0.4922], ["N", 0.5, 0.3333, 0.4922], ["N", 0.6667, 0.6667, 0.4922], ["N", 0.8333, 1.0, 0.4922], ["N", 0.6667, 0.1667, 0.4922], ["N", 0.8333, 0.5, 0.4922], ["N", 0.0, 0.8333, 0.4922], ["N", 1.0, 0.3333, 0.4922], ["Ga", 0.1667, 0.6667, 0.4489], ["Ga", 0.3333, 1.0, 0.4489], ["Ga", 0.1667, 0.1667, 0.4489], ["Ga", 0.3333, 0.5, 0.4489], ["Ga", 0.5, 0.8333, 0.4489], ["Ga", 0.5, 0.3333, 0.4489], ["Ga", 0.6667, 0.6667, 0.4489], ["Ga", 0.8333, 1.0, 0.4489], ["Ga", 0.6667, 0.1667, 0.4489], ["Ga", 0.8333, 0.5, 0.4489], ["Ga", 0.0, 0.8333, 0.4489], ["Ga", 1.0, 0.3333, 0.4489], ["N", 0.0, 0.5, 0.4347], ["N", 0.1667, 0.8333, 0.4347], ["N", 0.0, 0.0, 0.4347], ["N", 0.1667, 0.3333, 0.4347], ["N", 0.3333, 0.6667, 0.4347], ["N", 0.3333, 0.1667, 0.4347], ["N", 0.5, 0.5, 0.4347], ["N", 0.6667, 0.8333, 0.4347], ["N", 0.5, 0.0, 0.4347], ["N", 0.6667, 0.3333, 0.4347], ["N", 0.8333, 0.6667, 0.4347], ["N", 0.8333, 0.1667, 0.4347], ["Ga", 0.0, 0.5, 0.3914], ["Ga", 0.1667, 0.8333, 0.3914], ["Ga", 0.0, 0.0, 0.3914], ["Ga", 0.1667, 0.3333, 0.3914], ["Ga", 0.3333, 0.6667, 0.3914], ["Ga", 0.3333, 0.1667, 0.3914], ["Ga", 0.5, 0.5, 0.3914], ["Ga", 0.6667, 0.8333, 0.3914], ["Ga", 0.5, 0.0, 0.3914], ["Ga", 0.6667, 0.3333, 0.3914], ["Ga", 0.8333, 0.6667, 0.3914], ["Ga", 0.8333, 0.1667, 0.3914], ["N", 0.1667, 0.6667, 0.3772], ["N", 0.3333, 1.0, 0.3772], ["N", 0.1667, 0.1667, 0.3772], ["N", 0.3333, 0.5, 0.3772], ["N", 0.5, 0.8333, 0.3772], ["N", 0.5, 0.3333, 0.3772], ["N", 0.6667, 0.6667, 0.3772], ["N", 0.8333, 1.0, 0.3772], ["N", 0.6667, 0.1667, 0.3772], ["N", 0.8333, 0.5, 0.3772], ["N", 0.0, 0.8333, 0.3772], ["N", 1.0, 0.3333, 0.3772], ["H", 0.3333, 1.0, 0.3546], ["H", 0.1667, 0.1667, 0.3546], ["H", 0.3333, 0.5, 0.3546], ["H", 0.5, 0.8333, 0.3546], ["H", 0.6667, 0.6667, 0.3546], ["H", 0.6667, 0.1667, 0.3546], ["H", 0.8333, 0.5, 0.3546], ["H", 0.0, 0.8333, 0.3546], ["H", 1.0, 0.3333, 0.3546], ["Ga", 0.9909, 0.4936, 0.9987], ["Ga", 0.1577, 0.8277, 0.9996], ["Ga", 0.9953, 0.997, 0.9994], ["Ga", 0.1621, 0.3301, 0.9987], ["Ga", 0.3258, 0.6608, 0.9972], ["Ga", 0.3282, 0.1623, 0.0033], ["Ga", 0.4909, 0.4936, 0.0024], ["Ga", 0.6601, 0.8267, 0.0008], ["Ga", 0.4923, 0.9956, 0.9991], ["Ga", 0.6597, 0.3311, 0.998], ["Ga", 0.8239, 0.6616, 0.0018], ["Ga", 0.828, 0.161, 0.0027], ["N", 0.1596, 0.6619, 0.0127], ["N", 0.3254, 0.9917, 0.0146], ["N", 0.1599, 0.1636, 0.0144], ["N", 0.326, 0.4977, 0.0144], ["N", 0.4935, 0.8287, 0.0128], ["N", 0.496, 0.3297, 0.0152], ["N", 0.6585, 0.6619, 0.0152], ["N", 0.8268, 0.9927, 0.0149], ["N", 0.659, 0.1623, 0.0136], ["N", 0.8277, 0.4961, 0.0141], ["N", 0.9938, 0.8295, 0.0139], ["N", 0.9959, 0.3309, 0.0138], ["Ga", 0.1659, 0.6659, 0.0566], ["Ga", 0.3324, 0.9983, 0.0577], ["Ga", 0.1652, 0.1668, 0.0575], ["Ga", 0.3319, 0.5001, 0.0573], ["Ga", 0.4987, 0.8326, 0.0567], ["Ga", 0.5006, 0.3333, 0.0579], ["Ga", 0.6658, 0.6664, 0.0581], ["Ga", 0.8327, 0.9987, 0.0578], ["Ga", 0.6649, 0.1663, 0.057], ["Ga", 0.8328, 0.4989, 0.0572], ["Ga", 0.9998, 0.8334, 0.0573], ["Ga", 0.0005, 0.3339, 0.0572], ["N", 0.0, 0.5, 0.0717], ["N", 0.1667, 0.8333, 0.0717], ["N", 0.0, 0.0, 0.0717], ["N", 0.1667, 0.3333, 0.0717], ["N", 0.3333, 0.6667, 0.0717], ["N", 0.3333, 0.1667, 0.0717], ["N", 0.5, 0.5, 0.0717], ["N", 0.6667, 0.8333, 0.0717], ["N", 0.5, 0.0, 0.0717], ["N", 0.6667, 0.3333, 0.0717], ["N", 0.8333, 0.6667, 0.0717], ["N", 0.8333, 0.1667, 0.0717], ["Ga", 0.0, 0.5, 0.1151], ["Ga", 0.1667, 0.8333, 0.1151], ["Ga", 0.0, 0.0, 0.1151], ["Ga", 0.1667, 0.3333, 0.1151], ["Ga", 0.3333, 0.6667, 0.1151], ["Ga", 0.3333, 0.1667, 0.1151], ["Ga", 0.5, 0.5, 0.1151], ["Ga", 0.6667, 0.8333, 0.1151], ["Ga", 0.5, 0.0, 0.1151], ["Ga", 0.6667, 0.3333, 0.1151], ["Ga", 0.8333, 0.6667, 0.1151], ["Ga", 0.8333, 0.1667, 0.1151], ["N", 0.1667, 0.6667, 0.1292], ["N", 0.3333, 1.0, 0.1292], ["N", 0.1667, 0.1667, 0.1292], ["N", 0.3333, 0.5, 0.1292], ["N", 0.5, 0.8333, 0.1292], ["N", 0.5, 0.3333, 0.1292], ["N", 0.6667, 0.6667, 0.1292], ["N", 0.8333, 1.0, 0.1292], ["N", 0.6667, 0.1667, 0.1292], ["N", 0.8333, 0.5, 0.1292], ["N", 0.0, 0.8333, 0.1292], ["N", 1.0, 0.3333, 0.1292], ["Ga", 0.1667, 0.6667, 0.1726], ["Ga", 0.3333, 1.0, 0.1726], ["Ga", 0.1667, 0.1667, 0.1726], ["Ga", 0.3333, 0.5, 0.1726], ["Ga", 0.5, 0.8333, 0.1726], ["Ga", 0.5, 0.3333, 0.1726], ["Ga", 0.6667, 0.6667, 0.1726], ["Ga", 0.8333, 1.0, 0.1726], ["Ga", 0.6667, 0.1667, 0.1726], ["Ga", 0.8333, 0.5, 0.1726], ["Ga", 0.0, 0.8333, 0.1726], ["Ga", 1.0, 0.3333, 0.1726], ["N", 0.0, 0.5, 0.1868], ["N", 0.1667, 0.8333, 0.1868], ["N", 0.0, 0.0, 0.1868], ["N", 0.1667, 0.3333, 0.1868], ["N", 0.3333, 0.6667, 0.1868], ["N", 0.3333, 0.1667, 0.1868], ["N", 0.5, 0.5, 0.1868], ["N", 0.6667, 0.8333, 0.1868], ["N", 0.5, 0.0, 0.1868], ["N", 0.6667, 0.3333, 0.1868], ["N", 0.8333, 0.6667, 0.1868], ["N", 0.8333, 0.1667, 0.1868], ["Ga", 0.0, 0.5, 0.2301], ["Ga", 0.1667, 0.8333, 0.2301], ["Ga", 0.0, 0.0, 0.2301], ["Ga", 0.1667, 0.3333, 0.2301], ["Ga", 0.3333, 0.6667, 0.2301], ["Ga", 0.3333, 0.1667, 0.2301], ["Ga", 0.5, 0.5, 0.2301], ["Ga", 0.6667, 0.8333, 0.2301], ["Ga", 0.5, 0.0, 0.2301], ["Ga", 0.6667, 0.3333, 0.2301], ["Ga", 0.8333, 0.6667, 0.2301], ["Ga", 0.8333, 0.1667, 0.2301], ["N", 0.1667, 0.6667, 0.2443], ["N", 0.3333, 1.0, 0.2443], ["N", 0.1667, 0.1667, 0.2443], ["N", 0.3333, 0.5, 0.2443], ["N", 0.5, 0.8333, 0.2443], ["N", 0.5, 0.3333, 0.2443], ["N", 0.6667, 0.6667, 0.2443], ["N", 0.8333, 1.0, 0.2443], ["N", 0.6667, 0.1667, 0.2443], ["N", 0.8333, 0.5, 0.2443], ["N", 0.0, 0.8333, 0.2443], ["N", 1.0, 0.3333, 0.2443], ["H", 0.3333, 1.0, 0.2669], ["H", 0.1667, 0.1667, 0.2669], ["H", 0.3333, 0.5, 0.2669], ["H", 0.5, 0.8333, 0.2669], ["H", 0.6667, 0.6667, 0.2669], ["H", 0.6667, 0.1667, 0.2669], ["H", 0.8333, 0.5, 0.2669], ["H", 0.0, 0.8333, 0.2669], ["H", 1.0, 0.3333, 0.2669], ["O", 0.2083, 0.7144, 0.7815], ["Lu", 0.6044, 0.2452, 0.8091], ["O", 0.0664, 0.8716, 0.7726], ["O", 0.7588, 0.3999, 0.8376], ["O", 0.6578, 0.8116, 0.9577], ["O", 0.3381, 0.8969, 0.9013], ["Lu", 0.2078, 0.7216, 0.869], ["O", 0.0419, 0.3679, 0.7799], ["O", 0.8548, 0.6842, 0.663], ["O", 0.5129, 0.8531, 0.7843], ["O", 0.2301, 0.3603, 0.8982], ["O", 0.6958, 0.2816, 0.89], ["Lu", 0.3295, 0.3056, 0.9344], ["O", 0.5649, 0.5785, 0.7216], ["O", 0.8356, 0.9559, 0.7901], ["Hf", 0.1822, 0.3242, 0.7529], ["Lu", 0.4618, 0.66, 0.7476], ["O", 0.3001, 0.4524, 0.8394], ["Hf", 0.3964, 0.5308, 0.8772], ["Lu", 0.9169, 0.9192, 0.7484], ["O", 0.5153, 0.0177, 0.6642], ["O", 0.7092, 0.1563, 0.7193], ["O", 0.3105, 0.6338, 0.8963], ["Lu", 0.961, 0.6534, 0.9346], ["O", 0.8924, 0.9752, 0.8971], ["Lu", 0.849, 0.5087, 0.6853], ["O", 0.309, 0.6656, 0.6661], ["Lu", 0.0467, 0.9443, 0.8161], ["Lu", 0.3424, 0.8528, 0.6909], ["O", 0.5017, 0.4517, 0.9045], ["O", 0.6723, 0.8956, 0.854], ["O", 0.4694, 0.2961, 0.8429], ["O", 0.5013, 0.0519, 0.8394], ["Lu", 0.3255, 0.094, 0.8609], ["O", 0.3829, 0.2208, 0.6669], ["Lu", 0.4664, 0.457, 0.8105], ["O", 0.1391, 0.8282, 0.9564], ["O", 0.7837, 0.6424, 0.9011], ["Lu", 0.4612, 0.8135, 0.9263], ["O", 0.2963, 0.1235, 0.9061], ["O", 0.0253, 0.283, 0.7229], ["O", 0.8799, 0.7169, 0.7264], ["Lu", 0.0417, 0.8555, 0.6879], ["O", 0.811, 0.9296, 0.71], ["Hf", 0.3051, 0.992, 0.937], ["O", 0.5506, 0.3638, 0.7825], ["Lu", 0.6674, 0.0748, 0.8685], ["O", 0.176, 0.8266, 0.7214], ["Lu", 0.6422, 0.4325, 0.8709], ["Lu", 0.5534, 0.2106, 0.6905], ["Lu", 0.5584, 0.0223, 0.7512], ["O", 0.176, 0.3389, 0.9581], ["O", 0.3283, 0.4827, 0.7793], ["O", 0.2074, 0.8907, 0.8359], ["Lu", 0.8667, 0.3397, 0.7448], ["O", 0.4579, 0.9753, 0.958], ["O", 0.032, 0.5861, 0.8986], ["Hf", 0.8169, 0.9873, 0.9382], ["O", 0.8631, 0.8069, 0.838], ["O", 0.9567, 0.2965, 0.9055], ["Lu", 0.6839, 0.9978, 0.6875], ["O", 0.6642, 0.0216, 0.914], ["O", 0.1405, 0.1046, 0.8484], ["O", 0.3239, 0.1487, 0.9631], ["O", 0.5391, 0.5306, 0.6621], ["O", 0.0185, 0.9925, 0.6591], ["Lu", 0.6506, 0.809, 0.8105], ["Lu", 0.7635, 0.2543, 0.9327], ["O", 0.3133, 0.268, 0.733], ["Lu", 0.6881, 0.5238, 0.7529], ["O", 0.971, 0.9891, 0.9592], ["O", 0.5858, 0.6008, 0.8502], ["O", 0.6956, 0.3902, 0.7192], ["O", 0.824, 0.1413, 0.9621], ["O", 0.7375, 0.1837, 0.782], ["Hf", 0.3584, 0.8794, 0.8082], ["O", 0.0799, 0.5426, 0.8422], ["Hf", 0.635, 0.6148, 0.9347], ["O", 0.1827, 0.3355, 0.6661], ["Hf", 0.0472, 0.6899, 0.7531], ["O", 0.8571, 0.1496, 0.6623], ["O", 0.1909, 0.8501, 0.6608], ["Lu", 0.0443, 0.1835, 0.8782], ["O", 0.2905, 0.5017, 0.7221], ["Lu", 0.1413, 0.489, 0.6896], ["O", 0.6999, 0.3464, 0.6594], ["O", 0.9991, 0.4958, 0.6597], ["Hf", 0.7582, 0.7917, 0.8735], ["Lu", 0.6957, 0.7095, 0.6869], ["O", 0.4207, 0.0509, 0.7209], ["O", 0.0115, 0.5349, 0.7198], ["Lu", 0.9146, 0.4023, 0.8665], ["Lu", 0.1423, 0.4751, 0.9285], ["O", 0.583, 0.7212, 0.9045], ["O", 0.6612, 0.3302, 0.958], ["O", 0.9786, 0.4889, 0.9569], ["O", 0.357, 0.7345, 0.8351], ["Lu", 0.9129, 0.1721, 0.8006], ["O", 0.3159, 0.6563, 0.9565], ["O", 0.8742, 0.5239, 0.769], ["O", 0.8919, 0.1992, 0.8478], ["O", 0.4116, 0.0496, 0.7814], ["Lu", 0.2022, 0.5405, 0.8085], ["Lu", 0.0144, 0.1381, 0.688], ["O", 0.0853, 0.0251, 0.7184], ["O", 0.65, 0.8301, 0.6592], ["O", 0.6097, 0.6426, 0.7818], ["O", 0.4845, 0.4851, 0.9614], ["Lu", 0.3838, 0.3977, 0.6924], ["Lu", 0.2626, 0.0559, 0.746], ["O", 0.5046, 0.8455, 0.7206], ["O", 0.0942, 0.1432, 0.7783], ["O", 0.7999, 0.6529, 0.9609]]}, "definitions": "The barrier for holes is the channel's valence edge less the insulator's, and that for electrons is the insulator's conduction edge less the channel's. By our own rule, the glass's valence edge passes over one filled level for every 20 anions, which in oxides usually puts it 0.2 to 0.7 eV under the highest, and with nitrogen can put it further. Its conduction edge passes over up to as many empty levels that are spread over fewer than ten atoms.", "notes_on_the_results": {"known_limit": "Against 12 measured cases on GaN and SiC, ten of this method's conduction edges were within about 0.8 eV, as often high as low. MgO's was about 3 eV too low, and that of an oxide of Al and Ti 1.5 eV too high. So a change in the barrier for electrons between insulators was no better than predicting none. "}, "run_times": ["r²SCAN and HSE06 on the channel's crystal (4 atoms): 11 s on 16 vCPUs (Intel Xeon).", "melt, quench and vibrations of the glass with PET-MAD, 6 runs (104 atoms): 2,492 to 2,646 s each on 4 vCPUs (AMD EPYC).", "r²SCAN relaxation of the glass in the DFT code, 6 runs (104 atoms): 141 to 782 s each on 16 vCPUs (AMD EPYC, Intel Xeon).", "levels of the glass in the DFT code, once with HSE06 and twice with dielectric-dependent PBE0, 6 runs (104 atoms): 577 to 1,160 s each on 16 vCPUs (AMD EPYC, Intel Xeon).", "melt and quench of the insulator on the channel with PET-MAD, 10 runs (281 atoms): 1,081 to 1,818 s each on 16 vCPUs (AMD EPYC).", "r²SCAN relaxation of the stack in the DFT code, 10 runs (371 atoms): 365 to 853 s each on 16 vCPUs (AMD EPYC, Intel Xeon)."]}